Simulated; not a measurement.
{"series": "Loss of SMe from MH(SMe) as a radical, in the gas", "what_changes": "the central atom, M", "about": "These values are gathered from the members' own records, and the series may have further members that aren't given here. A pair of members is compared in the methods that have both. The methods disagree on it if two put it in opposite orders, each by more than any stated margin, and it's otherwise too close to tell if one is within that margin. Signs are counted likewise. A percentage is null where the mean size is within the margin. Agreement between methods doesn't show that they're right.", "quantities": [{"quantity": "the reaction's enthalpy at 298 K, in kJ/mol", "methods_and_checks": ["Single points, in Gaussian bases, on PBE0-D3(BJ) structures, with shared vibrational and spin–orbit terms. CCSD(T) is in a triple-zeta basis, with MP2's correction to quadruple zeta. A member may never have been made. The check that follows covers only the members that are marked as within it. On 36 measured main-group bond enthalpies (nearly all to H, halogens or alkyls, and none of them to Ga or In), ωB97M-V is off by a mean of 10 kJ/mol (3.1%), and passes the marks that were set beforehand."], "members": [{"member": "ZnH(SMe)", "ωB97M-V": 327.5, "PBE0-D3(BJ)": 318.5, "r²SCAN-D4": 318.5, "ωB97M(2)": 331.0, "CCSD(T)": 336.9}, {"member": "SeH(SMe)", "ωB97M-V": 225.9, "PBE0-D3(BJ)": 233.0, "r²SCAN-D4": 227.3, "ωB97M(2)": 232.7, "CCSD(T)": 226.5}, {"member": "TeH(SMe)", "note": "TeH has a degenerate ground state, whose spin–orbit lowering (about 22 kJ/mol to first order) is treated only roughly, and may be missed in part or wholly. Every method shares that error.", "ωB97M-V": 197.0, "PBE0-D3(BJ)": 204.8, "r²SCAN-D4": 197.6, "ωB97M(2)": 204.4, "CCSD(T)": 199.8}], "agreement": {"margin": 4.0, "all methods": {"on_each_member's_sign": {"agree": 3, "disagree": 0}, "on_each_pair's_order": {"agree": 3, "disagree": 0}}, "PBE0-D3(BJ) against ωB97M-V": {"on_each_member's_sign": {"agree": 3, "disagree": 0}, "on_each_pair's_order": {"agree": 3, "disagree": 0}, "mean_difference": 1.97, "mean_absolute_difference_as_percent_of_the_mean_size": 3.2, "mean_absolute_difference_in_changes_between_members_as_percent_of_their_mean_size": 12.9}, "r²SCAN-D4 against ωB97M-V": {"on_each_member's_sign": {"agree": 3, "disagree": 0}, "on_each_pair's_order": {"agree": 3, "disagree": 0}, "mean_difference": -2.33, "mean_absolute_difference_as_percent_of_the_mean_size": 1.5, "mean_absolute_difference_in_changes_between_members_as_percent_of_their_mean_size": 8.0}, "ωB97M(2) against ωB97M-V": {"on_each_member's_sign": {"agree": 3, "disagree": 0}, "on_each_pair's_order": {"agree": 3, "disagree": 0}, "mean_difference": 5.9, "mean_absolute_difference_as_percent_of_the_mean_size": 2.4, "mean_absolute_difference_in_changes_between_members_as_percent_of_their_mean_size": 3.0}, "CCSD(T) against ωB97M-V": {"on_each_member's_sign": {"agree": 3, "disagree": 0}, "on_each_pair's_order": {"agree": 3, "disagree": 0}, "mean_difference": 4.27, "mean_absolute_difference_as_percent_of_the_mean_size": 1.7, "mean_absolute_difference_in_changes_between_members_as_percent_of_their_mean_size": 6.7}}}, {"quantity": "the length of the bond that breaks, in Å", "methods_and_checks": ["Relaxed in PBE0-D3(BJ), in the DFT code. On 33 measured gas-phase bond lengths, PBE0-D3(BJ) is off by a mean of 0.009 Å (0.5%), and passes the marks that were set beforehand."], "members": [{"member": "ZnH(SMe)", "PBE0-D3(BJ)": 2.151}, {"member": "SeH(SMe)", "PBE0-D3(BJ)": 2.18}, {"member": "TeH(SMe)", "PBE0-D3(BJ)": 2.366}]}]}